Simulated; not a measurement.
{"material": "amorphous Si₆₅Y₂₅La₁₀ oxynitride with 36% N", "family": "silicate, aluminate and oxynitride glasses", "design": {"Al": 0, "Mg": 0, "Sr": 0, "La": 10, "Y": 25, "Sc": 0, "Ta": 0, "Ti": 0, "nitrogen": 36}, "nominal_atomic_percent": {"Si": 25.52, "Y": 9.82, "La": 3.93, "O": 38.87, "N": 21.86}, "method": "A learned potential (a NEP fitted to r²SCAN) cooled 16 melts of about 400 atoms from 4008 K at 7 K/ps in LAMMPS. Anions were kept from pairing in the melts, and any percentage of N in the name is of the anions. The densities and neighbours are the potential's, at 300 K, over the 16 that stayed amorphous. The mean coordination counts the anions around a cation, which lie within 3.2 Å of La, 2.1 Å of Si and 3 Å of Y, or 0.1 Å more for nitrogen. The neighbours are counted in the same way. The rest are means over small cells, which the potential quenched faster. r²SCAN in the DFT code relaxed the atoms without spin, in a cell whose volume the potential had set, and HSE06 was run on the result. A gap lies between a cell's highest filled and lowest empty levels at Γ, so tail and defect states count. The formation energy is from the elements' crystals and O₂ and N₂ molecules, with no correction. The quench is many orders of magnitude faster than any real melt's, and the glass has no hydrogen or pores, so a deposited film may be denser or lighter. This composition may crystallise, unmix or lose nitrogen when it is really melted.", "check_against_measurements": {"summary": "This method's density was compared with 56 measurements on bulk silicate, aluminate and oxynitride glasses, of which 23 were new after the potential's last refit. It was 4% low on average and 11% low at worst, in the only glass with Ta, and a change between two glasses was off by 3.7% (root mean square). Only one glass had Ti, and every one with nitrogen also had Mg, Sr, Sc, Y or La. The number density is the same quantity over the known mean mass, so it has the same errors. No deposited film was compared, and nor was any gap, formation energy or coordination number.", "properties": {"density": {"bar": "met", "least_change_taken_as_resolved": "8%"}, "number density": {"bar": "met", "least_change_taken_as_resolved": "8%"}}}, "density_g_per_cm3": {"mean": 3.846, "standard_error": 0.01}, "atoms_per_nm3": {"mean": 75.585, "standard_error": 0.196}, "mean_coordination": {"mean": 4.938, "standard_error": 0.013}, "formation_energy_ev_per_atom": {"mean": -2.504, "standard_error": 0.014}, "r2scan_gap_ev": {"mean": 3.567, "standard_error": 0.091}, "hse06_gap_ev": {"mean": 4.541, "standard_error": 0.103}, "each_glass_density_g_per_cm3": [3.823, 3.836, 3.82, 3.855, 3.866, 3.872, 3.869, 3.814, 3.827, 3.931, 3.809, 3.766, 3.896, 3.833, 3.841, 3.871], "neighbours": {"La": {"O": {"number": 5.044, "distance_angstrom": 2.589}, "N": {"number": 2.167, "distance_angstrom": 2.713}}, "Si": {"O": {"number": 2.026, "distance_angstrom": 1.657}, "N": {"number": 1.98, "distance_angstrom": 1.726}}, "Y": {"O": {"number": 4.604, "distance_angstrom": 2.37}, "N": {"number": 1.846, "distance_angstrom": 2.503}}}, "small_cells": {"asked": 6, "relaxed": 6, "with_hse06": 6, "whose_relaxation_ended_early": 0, "with_crystalline_order": 0}, "run_times": ["a learned potential's quench at 7 K/ps in LAMMPS, 4 melts to a run, 4 runs (397 to 400 atoms): 3,405 to 3,436 s each on 4 vCPUs (AMD EPYC).", "a learned potential's quench of 6 small cells in LAMMPS (79 atoms): 162 s on 4 vCPUs (AMD EPYC).", "r²SCAN relaxation, 6 runs (79 atoms): 19 to 57 s each on 16 vCPUs (AMD EPYC).", "r²SCAN single point, 6 runs (79 atoms): 6 to 9 s each on 16 vCPUs (AMD EPYC).", "HSE06 single point, 6 runs (79 atoms): 12 to 19 s each on 16 vCPUs (AMD EPYC, Intel Xeon)."]}